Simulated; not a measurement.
{"material": "amorphous Ge₄₀S₂₉Se₁₉Te₁₂", "family": "selector and phase-change alloys", "design": {"base": "Ge", "second": "Te", "second_percent": 12, "third": "Se", "third_percent": 19, "fourth": "S", "fourth_percent": 29}, "nominal_atomic_percent": {"Ge": 40.0, "S": 29.0, "Se": 19.0, "Te": 12.0}, "method": "One cell of this glass, which learned potentials quenched from the melt and DFT then relaxed. One cell's values scatter about the glass's. The melts were cooled under a load, which was chosen to bring six trial glasses near their measured densities. So fast a quench leaves more disorder than a real glass has, and the composition may really crystallise or unmix. VASP then calculated the cells in r²SCAN+rVV10 at one k-point, without spin. A cell counts as relaxed if no force is over 0.15 eV/Å. A learned potential proposes how the ions follow a strain or a field, and directions in which it slides are pinned. That can leave one cell's modulus a fifth too high. The moduli are Voigt's averages, an upper bound. Neighbours are counted within 0.4 Å of the sum of their covalent radii but not across four-membered rings, and their means are over the atoms. The mean bond length averages each kind of bond's median. The formation energy is from the elements' crystals and molecules, whose runs had their own cutoff and k-meshes, with no correction. The electrons' responses are plain r²SCAN's. The spectrum is of independent electrons on a finer mesh, with the empty bands raised by HSE06's shift. Tauc's line is fitted where α is 100,000 to 400,000 per cm. The index is at 1550 nm, from that spectrum alone. The index leaves out the defects' absorption, below the Tauc gap or under 0.25 eV in r²SCAN. A nearly gapless cell's index can be a fifth from the others'.", "check_against_measurements": {"summary": "Against measurements on chalcogenide films and glasses, this method's mean error, and its root-mean-square error in a change, were: density 3% low and 4% (32 cases, and 1 with no value); Young's modulus 14% low and 20% (32 cases); index 7% high and 11% (18 cases); dielectric constant κ 4% high and 24% (8 cases, and 2 with no value); Tauc gap 22% low and 29% (27 cases). Over amorphous materials of all sorts, they were 1% high and 2% for 50 bond lengths, and 1% high and 13% for 53 coordination numbers. Between like materials the Tauc gap did no better than predicting no change. There were too few cases to judge dielectric constant κ. No formation energy or thermal conductivity was compared.", "properties": {"density": {"bar": "met", "least_change_taken_as_resolved": "10%"}, "Young's modulus": {"bar": "missed, with an error in a change of 20%, against a bar of 13% and 44% for predicting no change", "least_change_taken_as_resolved": "22%"}, "refractive index": {"bar": "missed, with an error in a change of 11%, against a bar of 3.5% and 22% for predicting no change", "least_change_taken_as_resolved": "13%"}, "mean bond length": {"bar": "missed, with an error in a change of 2.7% among films, against a bar of 2% and 22% for predicting no change", "least_change_taken_as_resolved": "4%"}, "mean coordination number": {"bar": "missed, with an error in a change of 13% (15% among films), against a bar of 10% and 69% for predicting no change", "least_change_taken_as_resolved": "17%"}}, "failed": {"Tauc gap, between like materials": "an error in a change of 29%, against a bar of 9% and 24% for predicting no change"}}, "atoms_in_the_cell": {"Ge": 40, "S": 29, "Se": 19, "Te": 12}, "density_g_per_cm3": 4.12, "youngs_modulus_gpa": 25.115, "mean_coordination": 2.8, "mean_bond_length_angstrom": 2.412, "formation_energy_ev_per_atom": -0.173, "bulk_modulus_gpa": 19.691, "shear_modulus_gpa": 9.754, "failures": [], "structure_from_the_learned_potential": {"cubic_cell_side_angstrom": 14.057, "positions_angstrom": {"Ge": [[2.623, 11.04, 11.781], [3.01, 6.514, 3.358], [2.513, 6.474, 6.822], [1.418, 4.651, 5.374], [4.006, 9.273, 10.697], [4.624, 5.133, 0.59], [14.034, 5.178, 2.07], [5.781, 4.519, 11.523], [10.155, 9.036, 8.512], [6.823, 1.849, 9.482], [10.82, 0.54, 8.939], [6.483, 5.108, 7.134], [1.001, 0.211, 12.534], [2.381, 3.37, 12.372], [9.236, 11.009, 12.971], [0.729, 12.905, 3.239], [7.525, 2.884, 1.446], [12.839, 2.946, 10.597], [0.076, 9.241, 12.635], [2.958, 10.593, 0.085], [5.44, 10.261, 13.67], [7.071, 12.58, 1.451], [9.958, 8.788, 4.756], [1.904, 1.142, 5.34], [4.858, 6.048, 9.848], [8.498, 9.463, 1.524], [12.683, 2.259, 4.19], [4.967, 13.289, 4.415], [7.349, 10.736, 5.305], [1.577, 8.254, 8.458], [12.7, 12.299, 0.447], [12.803, 0.553, 11.573], [12.24, 6.616, 10.416], [2.749, 11.322, 2.578], [8.282, 3.563, 4.664], [12.951, 8.548, 6.601], [4.063, 11.812, 7.792], [10.771, 4.365, 2.346], [7.891, 11.885, 7.527], [9.203, 2.528, 12.457]], "S": [[8.735, 8.737, 13.542], [4.568, 6.977, 1.824], [6.319, 10.153, 1.808], [7.16, 12.959, 4.486], [7.736, 3.761, 10.723], [3.094, 7.173, 10.648], [2.909, 4.298, 3.75], [8.069, 1.792, 3.32], [10.376, 7.836, 10.425], [1.92, 8.622, 13.761], [8.806, 7.876, 3.05], [11.648, 4.653, 11.442], [11.908, 2.503, 2.006], [3.981, 9.59, 8.447], [9.506, 11.448, 1.323], [12.421, 13.281, 9.825], [10.353, 4.394, 4.587], [2.647, 5.24, 13.557], [0.56, 10.688, 10.998], [8.875, 4.641, 1.14], [13.702, 7.133, 12.036], [1.271, 2.804, 6.67], [7.672, 1.444, 13.826], [9.675, 10.936, 4.88], [13.448, 4.598, 4.402], [12.001, 10.091, 7.886], [11.898, 6.126, 1.686], [0.805, 12.783, 0.147], [1.427, 1.989, 13.808]], "Se": [[12.256, 10.021, 13.897], [12.46, 12.509, 2.798], [4.073, 7.449, 5.281], [1.054, 1.353, 3.11], [6.08, 8.898, 11.737], [5.16, 3.173, 1.79], [12.187, 8.153, 4.415], [8.703, 10.627, 9.438], [0.913, 7.384, 2.924], [9.308, 7.608, 6.777], [11.915, 2.599, 8.427], [1.046, 9.289, 6.206], [11.405, 14.014, 13.397], [6.732, 12.152, 12.993], [5.966, 12.894, 8.739], [4.27, 1.143, 5.649], [1.155, 3.461, 10.298], [4.557, 2.505, 11.874], [6.491, 5.74, 13.371]], "Te": [[8.197, 3.114, 7.318], [9.679, 13.832, 6.796], [0.45, 13.142, 6.004], [8.826, 0.381, 10.687], [4.203, 13.481, 1.936], [6.494, 5.443, 4.602], [13.193, 6.257, 8.004], [3.237, 13.542, 11.263], [4.041, 4.388, 7.975], [3.902, 11.095, 5.276], [1.907, 13.113, 8.516], [6.782, 7.24, 8.584]]}}, "structure_relaxed_by_dft": {"cubic_cell_side_angstrom": 14.04, "positions_angstrom": {"Ge": [[2.783, 10.843, 11.959], [3.048, 6.445, 3.509], [2.485, 6.378, 7.02], [1.42, 4.601, 5.505], [4.071, 9.346, 10.424], [4.616, 5.21, 0.64], [0.018, 5.083, 2.203], [5.922, 4.54, 11.542], [10.196, 9.075, 8.472], [6.76, 1.622, 9.352], [10.894, 0.503, 8.95], [6.514, 5.028, 7.157], [1.076, 0.133, 12.548], [2.452, 3.358, 12.468], [9.049, 11.16, 12.904], [0.552, 12.924, 3.419], [7.54, 2.869, 1.378], [12.923, 2.926, 10.631], [14.025, 9.238, 12.507], [3.249, 9.988, 0.267], [6.014, 9.562, 13.212], [6.877, 12.61, 1.461], [9.924, 8.886, 4.702], [1.68, 1.071, 5.499], [4.874, 6.01, 9.92], [8.346, 9.681, 1.681], [12.433, 2.42, 4.385], [4.746, 13.088, 4.21], [7.181, 10.801, 5.348], [1.605, 8.391, 8.556], [12.699, 12.252, 0.415], [12.883, 0.546, 11.581], [12.137, 6.556, 10.247], [2.422, 11.454, 2.373], [8.254, 3.447, 4.663], [12.946, 8.288, 6.564], [4.221, 12.551, 7.31], [10.77, 4.334, 2.267], [8.057, 12.004, 7.505], [9.235, 2.667, 12.377]], "S": [[8.315, 8.872, 13.59], [4.572, 7.003, 1.958], [6.346, 10.4, 2.256], [6.898, 13.074, 4.725], [7.902, 3.954, 10.77], [3.316, 7.237, 10.936], [2.863, 4.212, 3.816], [8.07, 1.717, 3.233], [10.278, 7.807, 10.354], [1.591, 8.503, 13.883], [8.961, 7.93, 2.903], [11.623, 4.595, 11.386], [11.924, 2.468, 2.086], [3.613, 9.592, 8.274], [9.504, 11.535, 1.209], [12.416, 13.185, 9.902], [10.332, 4.339, 4.531], [2.575, 5.205, 13.714], [0.711, 10.717, 11.015], [8.872, 4.652, 1.083], [13.705, 7.149, 11.744], [1.231, 2.773, 6.832], [7.645, 1.506, 13.687], [9.464, 11.022, 4.706], [13.396, 4.696, 4.587], [12.17, 9.898, 7.892], [11.957, 6.068, 1.661], [0.862, 12.601, 0.101], [1.498, 1.904, 13.847]], "Se": [[12.117, 10.031, 13.74], [12.33, 12.473, 2.749], [4.103, 7.32, 5.455], [0.932, 1.382, 3.276], [6.378, 9.448, 10.723], [5.201, 3.228, 1.796], [12.162, 8.33, 4.346], [9.185, 10.981, 9.412], [0.975, 7.323, 2.989], [9.183, 7.784, 6.704], [12.107, 2.48, 8.427], [1.086, 8.983, 6.185], [11.49, 0.03, 13.449], [6.56, 12.029, 13.042], [6.212, 13.166, 8.779], [4.087, 0.81, 5.767], [1.239, 3.503, 10.389], [4.654, 2.554, 12.015], [6.39, 5.97, 13.362]], "Te": [[8.272, 3.007, 7.304], [9.903, 13.857, 6.707], [0.276, 13.063, 6.163], [8.89, 0.449, 10.663], [4.077, 13.538, 1.749], [6.519, 5.376, 4.613], [12.721, 5.944, 7.771], [3.314, 13.391, 11.298], [4.107, 4.261, 8.091], [3.606, 10.849, 4.7], [2.022, 13.189, 8.732], [6.741, 7.208, 8.61]]}}, "run_times": ["melt and quench on a learned NEP in LAMMPS, and an anneal on PET-MAD-S 1.6, 6 runs (100 atoms): 1,098 to 1,156 s each on 4 vCPUs (AMD EPYC).", "r²SCAN+rVV10 relaxation in VASP, 6 runs (100 atoms): 252 to 1,296 s each on 16 vCPUs (AMD EPYC, Intel Xeon).", "r²SCAN response to a field in VASP, 4 runs (100 atoms): 1,763 to 4,124 s each on 16 vCPUs (AMD EPYC, Intel Xeon).", "r²SCAN+rVV10 force constants in VASP, 4 runs (100 atoms): 565 to 999 s each on 16 vCPUs (AMD EPYC).", "r²SCAN+rVV10 elastic constants in VASP, 6 runs (100 atoms): 629 to 1,325 s each on 16 vCPUs (AMD EPYC, Intel Xeon).", "HSE06 levels in VASP, 4 runs (100 atoms): 194 to 246 s each on 16 vCPUs (AMD EPYC).", "r²SCAN optical spectrum in VASP, 4 runs (100 atoms): 544 to 1,343 s each on 16 vCPUs (AMD EPYC, Intel Xeon)."]}